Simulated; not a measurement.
{"formula": "BeCr2Se4", "space_group": "Fd-3m", "property": "band gap", "method": {"name": "HSE06, without phonons or spin–orbit coupling", "program": "dft", "known_error": "In our tests on 44 magnetic insulators of 3d metals, HSE06 missed the measured gap, mostly an edge of absorption, by 0.7 eV on average, and was usually too wide."}, "notes": ["Whether the gap is direct is judged in the zone of the magnetic cell, which is twice as large as the crystal's primitive cell and folds its bands.", "HSE06 can open a false gap in a magnetic chalcogenide, pnictide or intermetallic compound of V, Cr, Fe, Co or Ni that is really a metal, or make a real gap far too wide: in one of our tests three times the measured one.", "The remaining notes are on the crystal's structure and ground state.", "r²SCAN can choose the wrong magnetic order, or give one to a crystal that really has none."], "caution": "The crystal's structure or ground state is in some doubt; see the notes after the results.", "values": {"band_gap_eV": 1.49, "gap_type": "indirect", "least_direct_gap_eV": 1.81}, "structure": {"origin_choice": 2, "cell": {"a": 10.235}, "sites": [["Be", "8a", 0.125, 0.125, 0.125], ["Cr", "16d", 0.5, 0.5, 0.5], ["Se", "32e", 0.2532, 0.2532, 0.2532]], "relaxed_in": "r²SCAN", "starting_structure": "a calculated one, made by putting other elements into a structure from the Materials Project or the Crystallography Open Database and relaxing it with the learned potential PET-OMat"}, "ground_state": {"method": "r²SCAN", "program": "dft", "energy_above_hull_meV_per_atom": 4, "band_gap_eV": 1.02, "magnetic_order": "antiferromagnetic"}, "notes_on_the_results": {"notes": ["The remaining notes are on the crystal's structure and ground state.", "In its magnetic order, a distortion shifts atoms by up to 0.02 Å, which is averaged out in the structure that is given."]}, "run_times": {"this_property": ["HSE06 single point with band energies, 2 runs (28 atoms, 18 k-points, bands at 4 k-points, spin-polarised): 84 s each on 32 vCPUs (Intel Xeon).", "PBEsol+U single point, 6 runs (28 atoms, 4 k-points, spin-polarised): 15 to 29 s each on 4 vCPUs (Intel Xeon), summing to 2.2 min.", "PBEsol+U search for the lowest filling of the orbitals (28 atoms, 4 k-points, spin-polarised, light settings): 20 s on 4 vCPUs (Intel Xeon).", "Together these used 1.7 vCPU-hours."]}}